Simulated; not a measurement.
{"material": "amorphous Ga₂Hf₂O₇ on GaN", "family": "amorphous insulators on GaN and silicon carbide", "design": {"channel": "GaN", "host": "Hf", "guest": "Ga", "share": 0.5, "nitrogen": 0}, "what": "one periodic stack of amorphous Ga₂Hf₂O₇ and GaN(0001), with two interfaces", "formula": "Ga140Hf20H18N120O79", "method": "Quenched from the melt with the learned potential PET-MAD, and partly relaxed in r²SCAN with the channel's inner planes held. The barriers use this stack's line-up, HSE06 edges for the channel, and dielectric-dependent PBE0 edges for the vibrating glass. The channel is two mirrored halves, whose backs are capped with hydrogen and face each other across a gap.", "check_against_measurements": {"summary": "Barriers for holes were compared with 18 photoemission values from three groups, mostly of simple oxides on GaN. A change of insulator within one group's values was 0.63 eV off, against 1.03 eV for predicting no change, but among the metal oxides alone it was hardly better than predicting no change. Barriers for electrons failed the same check (1.6 eV off, no better than no change), and oxynitrides, the interface's own dipole and the other properties are unchecked.", "properties": {"barrier for holes": {"bar": "missed, with an error in a change of 0.63 eV, where 0.5 was allowed and predicting no change gives 1.03", "least_change_taken_as_resolved": "0.65 eV"}}, "failed": {"barrier for electrons": "an error in a change of 1.63 eV, against a bar of 0.50 and 1.60 for predicting no change"}}, "known_limit": "Against 12 measured cases on GaN and SiC, ten of this method's conduction edges were within about 0.8 eV, as often high as low. MgO's was about 3 eV too low, and that of an oxide of Al and Ti 1.5 eV too high. So a change in the barrier for electrons between insulators was no better than predicting none.", "caveats": ["By our own rule, a cell is partly crystallised if its cations' strongest Bragg peak is over half a perfect crystal's. Glassy ones have 0.15 to 0.4 of it, and some lie between.", "The hybrid's gaps of these glasses can miss those of real films by about 2 eV either way. Silica's is 9.9 eV against a measured 8.9 (Afanas'ev and Stesmans, 2000), and MgO's barriers on GaN are 2.3 eV for holes and 0.1 for electrons, against a measured 1.2 and 2.8 (Supardan and colleagues, 2019)."], "against_photoemission": "This very pair wasn't compared. In the check's Ga₂O₃ on GaN, the insulator's conduction edge over the channel's valence edge is 0.38 eV below one group's measured value, and the barrier for holes is within 0.1 eV of one group's measured value. In the check's HfO₂ on GaN, the barrier for holes is 0.31 eV above the median of 2 series of measurements (whose values span 1.3 eV). This design may miss by another amount.", "quench_ps": 13.8, "partly_crystallised": false, "strongest_bragg_peak_of_the_cations": 0.208, "barriers_ev": {"electrons": 1.379, "holes": 1.063}, "r2scan_gap_at_one_k_point_ev": 2.294, "largest_force_left_ev_angstrom": 0.054, "structure_from_learned_potential": {"lattice_angstrom": [[9.567, 5.524, 0.0], [-9.567, 5.524, 0.0], [0.0, 0.0, 44.975]], "sites_fractional": [["Ga", 0.0014, 0.5047, 0.6241], ["Ga", 0.1674, 0.8328, 0.6246], ["Ga", 0.0041, 0.0058, 0.6236], ["Ga", 0.1667, 0.3378, 0.6237], ["Ga", 0.3374, 0.6702, 0.6243], ["Ga", 0.3312, 0.1646, 0.6246], ["Ga", 0.4999, 0.503, 0.6236], ["Ga", 0.6704, 0.8367, 0.6226], ["Ga", 0.4989, 0.0002, 0.6242], ["Ga", 0.669, 0.3387, 0.6254], ["Ga", 0.8374, 0.6715, 0.6199], ["Ga", 0.8356, 0.1703, 0.6231], ["N", 0.1705, 0.6684, 0.6098], ["N", 0.3337, 0.0002, 0.6096], ["N", 0.1683, 0.1716, 0.6098], ["N", 0.3343, 0.5025, 0.6096], ["N", 0.5035, 0.8363, 0.6096], ["N", 0.4982, 0.3335, 0.6107], ["N", 0.6663, 0.6687, 0.6085], ["N", 0.8362, 0.0028, 0.6092], ["N", 0.6652, 0.1693, 0.6108], ["N", 0.8351, 0.5022, 0.6088], ["N", 0.0056, 0.8401, 0.609], ["N", 0.0023, 0.3386, 0.6089], ["Ga", 0.1671, 0.6668, 0.5664], ["Ga", 0.3333, 1.0, 0.5664], ["Ga", 0.1672, 0.1675, 0.5663], ["Ga", 0.3332, 0.5003, 0.5662], ["Ga", 0.5003, 0.8338, 0.5661], ["Ga", 0.4998, 0.3332, 0.5668], ["Ga", 0.6658, 0.6668, 0.5655], ["Ga", 0.8341, 0.0006, 0.566], ["Ga", 0.6661, 0.1671, 0.5668], ["Ga", 0.8336, 0.4994, 0.5658], ["Ga", 0.0018, 0.835, 0.5658], ["Ga", 0.0007, 0.3345, 0.566], ["N", 0.0, 0.5, 0.5519], ["N", 0.1667, 0.8333, 0.5519], ["N", 0.0, 0.0, 0.5519], ["N", 0.1667, 0.3333, 0.5519], ["N", 0.3333, 0.6667, 0.5519], ["N", 0.3333, 0.1667, 0.5519], ["N", 0.5, 0.5, 0.5519], ["N", 0.6667, 0.8333, 0.5519], ["N", 0.5, 0.0, 0.5519], ["N", 0.6667, 0.3333, 0.5519], ["N", 0.8333, 0.6667, 0.5519], ["N", 0.8333, 0.1667, 0.5519], ["Ga", 0.0, 0.5, 0.5084], ["Ga", 0.1667, 0.8333, 0.5084], ["Ga", 0.0, 0.0, 0.5084], ["Ga", 0.1667, 0.3333, 0.5084], ["Ga", 0.3333, 0.6667, 0.5084], ["Ga", 0.3333, 0.1667, 0.5084], ["Ga", 0.5, 0.5, 0.5084], ["Ga", 0.6667, 0.8333, 0.5084], ["Ga", 0.5, 0.0, 0.5084], ["Ga", 0.6667, 0.3333, 0.5084], ["Ga", 0.8333, 0.6667, 0.5084], ["Ga", 0.8333, 0.1667, 0.5084], ["N", 0.1667, 0.6667, 0.4941], ["N", 0.3333, 1.0, 0.4941], ["N", 0.1667, 0.1667, 0.4941], ["N", 0.3333, 0.5, 0.4941], ["N", 0.5, 0.8333, 0.4941], ["N", 0.5, 0.3333, 0.4941], ["N", 0.6667, 0.6667, 0.4941], ["N", 0.8333, 1.0, 0.4941], ["N", 0.6667, 0.1667, 0.4941], ["N", 0.8333, 0.5, 0.4941], ["N", 0.0, 0.8333, 0.4941], ["N", 1.0, 0.3333, 0.4941], ["Ga", 0.1667, 0.6667, 0.4506], ["Ga", 0.3333, 1.0, 0.4506], ["Ga", 0.1667, 0.1667, 0.4506], ["Ga", 0.3333, 0.5, 0.4506], ["Ga", 0.5, 0.8333, 0.4506], ["Ga", 0.5, 0.3333, 0.4506], ["Ga", 0.6667, 0.6667, 0.4506], ["Ga", 0.8333, 1.0, 0.4506], ["Ga", 0.6667, 0.1667, 0.4506], ["Ga", 0.8333, 0.5, 0.4506], ["Ga", 0.0, 0.8333, 0.4506], ["Ga", 1.0, 0.3333, 0.4506], ["N", 0.0, 0.5, 0.4364], ["N", 0.1667, 0.8333, 0.4364], ["N", 0.0, 0.0, 0.4364], ["N", 0.1667, 0.3333, 0.4364], ["N", 0.3333, 0.6667, 0.4364], ["N", 0.3333, 0.1667, 0.4364], ["N", 0.5, 0.5, 0.4364], ["N", 0.6667, 0.8333, 0.4364], ["N", 0.5, 0.0, 0.4364], ["N", 0.6667, 0.3333, 0.4364], ["N", 0.8333, 0.6667, 0.4364], ["N", 0.8333, 0.1667, 0.4364], ["Ga", 0.0, 0.5, 0.3929], ["Ga", 0.1667, 0.8333, 0.3929], ["Ga", 0.0, 0.0, 0.3929], ["Ga", 0.1667, 0.3333, 0.3929], ["Ga", 0.3333, 0.6667, 0.3929], ["Ga", 0.3333, 0.1667, 0.3929], ["Ga", 0.5, 0.5, 0.3929], ["Ga", 0.6667, 0.8333, 0.3929], ["Ga", 0.5, 0.0, 0.3929], ["Ga", 0.6667, 0.3333, 0.3929], ["Ga", 0.8333, 0.6667, 0.3929], ["Ga", 0.8333, 0.1667, 0.3929], ["N", 0.1667, 0.6667, 0.3786], ["N", 0.3333, 1.0, 0.3786], ["N", 0.1667, 0.1667, 0.3786], ["N", 0.3333, 0.5, 0.3786], ["N", 0.5, 0.8333, 0.3786], ["N", 0.5, 0.3333, 0.3786], ["N", 0.6667, 0.6667, 0.3786], ["N", 0.8333, 1.0, 0.3786], ["N", 0.6667, 0.1667, 0.3786], ["N", 0.8333, 0.5, 0.3786], ["N", 0.0, 0.8333, 0.3786], ["N", 1.0, 0.3333, 0.3786], ["H", 0.3333, 1.0, 0.3559], ["H", 0.1667, 0.1667, 0.3559], ["H", 0.3333, 0.5, 0.3559], ["H", 0.5, 0.8333, 0.3559], ["H", 0.6667, 0.6667, 0.3559], ["H", 0.6667, 0.1667, 0.3559], ["H", 0.8333, 0.5, 0.3559], ["H", 0.0, 0.8333, 0.3559], ["H", 1.0, 0.3333, 0.3559], ["Ga", 0.9961, 0.4916, 0.002], ["Ga", 0.1712, 0.8268, 1.0], ["Ga", 0.9975, 0.9934, 0.999], ["Ga", 0.1657, 0.3276, 0.0023], ["Ga", 0.3361, 0.6582, 0.9989], ["Ga", 0.3318, 0.1577, 0.9998], ["Ga", 0.5038, 0.4973, 0.0015], ["Ga", 0.6699, 0.8301, 0.999], ["Ga", 0.5019, 0.9925, 0.0006], ["Ga", 0.6631, 0.3251, 0.998], ["Ga", 0.835, 0.6612, 0.0015], ["Ga", 0.838, 0.1603, 0.0019], ["N", 0.1679, 0.6588, 0.0132], ["N", 0.3355, 0.9943, 0.0148], ["N", 0.1654, 0.1594, 0.0138], ["N", 0.3354, 0.4948, 0.0149], ["N", 0.5016, 0.8243, 0.0142], ["N", 0.4987, 0.3264, 0.0133], ["N", 0.6691, 0.6645, 0.0146], ["N", 0.8333, 0.9914, 0.0153], ["N", 0.6691, 0.163, 0.0131], ["N", 0.8284, 0.4908, 0.0146], ["N", 0.0039, 0.8286, 0.0137], ["N", 0.001, 0.3296, 0.0161], ["Ga", 0.1675, 0.6661, 0.0574], ["Ga", 0.3337, 0.9994, 0.0578], ["Ga", 0.1664, 0.1651, 0.0575], ["Ga", 0.3338, 0.5001, 0.058], ["Ga", 0.5006, 0.8319, 0.0575], ["Ga", 0.5002, 0.3323, 0.0574], ["Ga", 0.6672, 0.6672, 0.0578], ["Ga", 0.8332, 0.9981, 0.0581], ["Ga", 0.6671, 0.1668, 0.0573], ["Ga", 0.8323, 0.4984, 0.0579], ["Ga", 0.0009, 0.8332, 0.0574], ["Ga", 0.0002, 0.3329, 0.0587], ["N", 0.0, 0.5, 0.072], ["N", 0.1667, 0.8333, 0.072], ["N", 0.0, 0.0, 0.072], ["N", 0.1667, 0.3333, 0.072], ["N", 0.3333, 0.6667, 0.072], ["N", 0.3333, 0.1667, 0.072], ["N", 0.5, 0.5, 0.072], ["N", 0.6667, 0.8333, 0.072], ["N", 0.5, 0.0, 0.072], ["N", 0.6667, 0.3333, 0.072], ["N", 0.8333, 0.6667, 0.072], ["N", 0.8333, 0.1667, 0.072], ["Ga", 0.0, 0.5, 0.1155], ["Ga", 0.1667, 0.8333, 0.1155], ["Ga", 0.0, 0.0, 0.1155], ["Ga", 0.1667, 0.3333, 0.1155], ["Ga", 0.3333, 0.6667, 0.1155], ["Ga", 0.3333, 0.1667, 0.1155], ["Ga", 0.5, 0.5, 0.1155], ["Ga", 0.6667, 0.8333, 0.1155], ["Ga", 0.5, 0.0, 0.1155], ["Ga", 0.6667, 0.3333, 0.1155], ["Ga", 0.8333, 0.6667, 0.1155], ["Ga", 0.8333, 0.1667, 0.1155], ["N", 0.1667, 0.6667, 0.1297], ["N", 0.3333, 1.0, 0.1297], ["N", 0.1667, 0.1667, 0.1297], ["N", 0.3333, 0.5, 0.1297], ["N", 0.5, 0.8333, 0.1297], ["N", 0.5, 0.3333, 0.1297], ["N", 0.6667, 0.6667, 0.1297], ["N", 0.8333, 1.0, 0.1297], ["N", 0.6667, 0.1667, 0.1297], ["N", 0.8333, 0.5, 0.1297], ["N", 0.0, 0.8333, 0.1297], ["N", 1.0, 0.3333, 0.1297], ["Ga", 0.1667, 0.6667, 0.1732], ["Ga", 0.3333, 1.0, 0.1732], ["Ga", 0.1667, 0.1667, 0.1732], ["Ga", 0.3333, 0.5, 0.1732], ["Ga", 0.5, 0.8333, 0.1732], ["Ga", 0.5, 0.3333, 0.1732], ["Ga", 0.6667, 0.6667, 0.1732], ["Ga", 0.8333, 1.0, 0.1732], ["Ga", 0.6667, 0.1667, 0.1732], ["Ga", 0.8333, 0.5, 0.1732], ["Ga", 0.0, 0.8333, 0.1732], ["Ga", 1.0, 0.3333, 0.1732], ["N", 0.0, 0.5, 0.1875], ["N", 0.1667, 0.8333, 0.1875], ["N", 0.0, 0.0, 0.1875], ["N", 0.1667, 0.3333, 0.1875], ["N", 0.3333, 0.6667, 0.1875], ["N", 0.3333, 0.1667, 0.1875], ["N", 0.5, 0.5, 0.1875], ["N", 0.6667, 0.8333, 0.1875], ["N", 0.5, 0.0, 0.1875], ["N", 0.6667, 0.3333, 0.1875], ["N", 0.8333, 0.6667, 0.1875], ["N", 0.8333, 0.1667, 0.1875], ["Ga", 0.0, 0.5, 0.231], ["Ga", 0.1667, 0.8333, 0.231], ["Ga", 0.0, 0.0, 0.231], ["Ga", 0.1667, 0.3333, 0.231], ["Ga", 0.3333, 0.6667, 0.231], ["Ga", 0.3333, 0.1667, 0.231], ["Ga", 0.5, 0.5, 0.231], ["Ga", 0.6667, 0.8333, 0.231], ["Ga", 0.5, 0.0, 0.231], ["Ga", 0.6667, 0.3333, 0.231], ["Ga", 0.8333, 0.6667, 0.231], ["Ga", 0.8333, 0.1667, 0.231], ["N", 0.1667, 0.6667, 0.2452], ["N", 0.3333, 1.0, 0.2452], ["N", 0.1667, 0.1667, 0.2452], ["N", 0.3333, 0.5, 0.2452], ["N", 0.5, 0.8333, 0.2452], ["N", 0.5, 0.3333, 0.2452], ["N", 0.6667, 0.6667, 0.2452], ["N", 0.8333, 1.0, 0.2452], ["N", 0.6667, 0.1667, 0.2452], ["N", 0.8333, 0.5, 0.2452], ["N", 0.0, 0.8333, 0.2452], ["N", 1.0, 0.3333, 0.2452], ["H", 0.3333, 1.0, 0.2679], ["H", 0.1667, 0.1667, 0.2679], ["H", 0.3333, 0.5, 0.2679], ["H", 0.5, 0.8333, 0.2679], ["H", 0.6667, 0.6667, 0.2679], ["H", 0.6667, 0.1667, 0.2679], ["H", 0.8333, 0.5, 0.2679], ["H", 0.0, 0.8333, 0.2679], ["H", 1.0, 0.3333, 0.2679], ["O", 0.83, 0.5772, 0.7906], ["O", 0.3989, 0.2538, 0.8145], ["O", 0.1917, 0.8319, 0.9581], ["O", 0.6042, 0.787, 0.8511], ["O", 0.603, 0.9782, 0.7226], ["O", 0.7485, 0.5481, 0.9111], ["O", 0.0189, 0.8177, 0.7687], ["O", 0.8944, 0.1518, 0.9641], ["O", 0.8183, 0.8211, 0.9046], ["Hf", 0.4842, 0.2154, 0.9234], ["Ga", 0.8232, 0.4808, 0.9402], ["O", 0.9987, 0.0131, 0.666], ["Hf", 0.9212, 0.9477, 0.789], ["O", 0.3437, 0.6502, 0.9566], ["O", 0.4734, 0.1491, 0.7076], ["Ga", 0.1579, 0.9704, 0.9441], ["O", 0.0513, 0.2378, 0.7166], ["Ga", 0.6727, 0.524, 0.8149], ["Hf", 0.3285, 0.513, 0.6941], ["O", 0.6485, 0.3217, 0.9547], ["O", 0.5106, 0.5286, 0.6652], ["O", 0.2598, 0.8389, 0.716], ["Ga", 0.3462, 0.3672, 0.7901], ["Hf", 0.5317, 0.6833, 0.765], ["Ga", 0.5856, 0.9391, 0.8685], ["O", 0.5111, 0.5151, 0.9601], ["O", 0.8562, 0.1958, 0.6625], ["O", 0.6771, 0.3756, 0.8341], ["O", 0.9208, 0.4501, 0.9033], ["Hf", 0.1108, 0.5346, 0.8754], ["O", 0.038, 0.1663, 0.9145], ["Ga", 0.0486, 0.2075, 0.8303], ["O", 0.3492, 0.2959, 0.914], ["O", 0.6416, 0.4841, 0.7278], ["Hf", 0.0163, 0.7085, 0.8115], ["O", 0.405, 0.0125, 0.9113], ["O", 0.3612, 0.2565, 0.7604], ["O", 0.3498, 0.3439, 0.7066], ["Ga", 0.9405, 0.2374, 0.7498], ["O", 0.993, 0.3141, 0.8567], ["O", 0.9625, 0.6364, 0.7194], ["O", 0.7244, 0.6174, 0.8533], ["Ga", 0.3277, 0.9893, 0.6855], ["O", 0.2897, 0.1213, 0.6644], ["O", 0.3247, 0.1297, 0.9587], ["Hf", 0.9767, 0.3411, 0.6894], ["O", 0.663, 0.124, 0.8589], ["O", 0.1703, 0.3461, 0.6656], ["O", 0.3675, 0.1177, 0.8627], ["Ga", 0.1822, 0.9048, 0.7442], ["O", 0.7437, 0.7628, 0.7707], ["Ga", 0.5465, 0.1954, 0.8457], ["O", 0.1725, 0.3524, 0.9617], ["O", 0.7862, 0.0001, 0.8827], ["Hf", 0.8056, 0.8436, 0.858], ["O", 0.8138, 0.1823, 0.9169], ["Hf", 0.6849, 0.6665, 0.933], ["Hf", 0.1666, 0.1667, 0.6942], ["Ga", 0.4552, 0.6665, 0.8755], ["O", 0.2033, 0.7294, 0.8976], ["O", 0.8175, 0.6319, 0.9611], ["O", 0.1583, 0.0246, 0.7203], ["O", 0.2897, 0.58, 0.8575], ["Hf", 0.371, 0.8719, 0.8059], ["O", 0.9807, 0.5897, 0.8499], ["Hf", 0.8342, 0.6534, 0.7465], ["O", 0.6892, 0.8583, 0.6652], ["O", 0.1717, 0.8226, 0.6652], ["O", 0.1509, 0.9814, 0.903], ["O", 0.8256, 0.2664, 0.7217], ["Ga", 0.113, 0.6718, 0.6942], ["O", 0.7848, 0.7457, 0.7123], ["Ga", 0.2392, 0.0975, 0.8295], ["O", 0.7067, 0.8374, 0.9573], ["Hf", 0.7796, 0.4808, 0.8723], ["O", 0.8825, 0.0702, 0.7658], ["O", 0.3297, 0.5159, 0.767], ["O", 0.504, 0.5885, 0.906], ["O", 0.8342, 0.6963, 0.6603], ["O", 0.5025, 0.9644, 0.9611], ["Ga", 0.1829, 0.1637, 0.8956], ["O", 0.192, 0.8919, 0.8315], ["Ga", 0.4446, 0.1646, 0.7818], ["O", 0.4879, 0.806, 0.787], ["Ga", 0.8505, 0.8549, 0.68], ["O", 0.4074, 0.8795, 0.8511], ["O", 0.9569, 0.4549, 0.9613], ["Ga", 0.1713, 0.4975, 0.7862], ["O", 0.1746, 0.4563, 0.9102], ["Hf", 0.3387, 0.466, 0.9346], ["O", 0.6782, 0.3852, 0.6648], ["O", 0.8796, 0.0239, 0.8285], ["Ga", 0.8345, 0.1886, 0.876], ["Ga", 0.4786, 0.3006, 0.7285], ["O", 0.1805, 0.6705, 0.7994], ["O", 0.37, 0.6752, 0.6653], ["Hf", 0.8513, 0.0081, 0.9287], ["Hf", 0.3679, 0.8267, 0.9344], ["O", 0.4725, 0.9673, 0.6654], ["O", 0.1469, 0.1559, 0.8564], ["O", 0.0015, 0.9726, 0.9577], ["O", 0.1652, 0.5312, 0.707], ["Hf", 0.6783, 0.5399, 0.6842], ["O", 0.0038, 0.5135, 0.6652], ["O", 0.9248, 0.8196, 0.8261], ["O", 0.532, 0.5301, 0.7953], ["O", 0.4835, 0.6792, 0.7191], ["O", 0.6127, 0.2988, 0.8893], ["Hf", 0.9978, 0.3258, 0.9351], ["Hf", 0.5326, 0.8489, 0.6901], ["O", 0.1891, 0.3608, 0.8101], ["O", 0.0005, 0.3919, 0.7718], ["O", 0.1176, 0.0868, 0.7999], ["O", 0.315, 0.9692, 0.7736], ["Hf", 0.2668, 0.9129, 0.8754], ["Ga", 0.6306, 0.1538, 0.7267], ["O", 0.5022, 0.0824, 0.8115], ["O", 0.5964, 0.2463, 0.7569], ["O", 0.4963, 0.8239, 0.9018]]}, "structure_after_r2scan": {"lattice_angstrom": [[9.567, 5.524, 0.0], [-9.567, 5.524, 0.0], [0.0, 0.0, 44.975]], "sites_fractional": [["Ga", 0.0001, 0.5078, 0.6239], ["Ga", 0.1663, 0.8353, 0.6244], ["Ga", 0.0029, 0.0087, 0.6236], ["Ga", 0.1653, 0.3412, 0.6239], ["Ga", 0.3364, 0.673, 0.6244], ["Ga", 0.3293, 0.1673, 0.6248], ["Ga", 0.4989, 0.5059, 0.624], ["Ga", 0.6688, 0.8395, 0.6226], ["Ga", 0.4973, 0.0032, 0.6242], ["Ga", 0.6681, 0.3425, 0.6255], ["Ga", 0.8364, 0.6746, 0.6202], ["Ga", 0.8344, 0.1733, 0.6233], ["N", 0.1699, 0.6711, 0.6097], ["N", 0.3324, 0.0032, 0.6097], ["N", 0.167, 0.1747, 0.6099], ["N", 0.3336, 0.5054, 0.6098], ["N", 0.5023, 0.8392, 0.6097], ["N", 0.4968, 0.3361, 0.6109], ["N", 0.6651, 0.6713, 0.6087], ["N", 0.835, 0.0057, 0.6093], ["N", 0.664, 0.1722, 0.6109], ["N", 0.8341, 0.5057, 0.6088], ["N", 0.0046, 0.8429, 0.609], ["N", 0.0011, 0.3414, 0.609], ["Ga", 0.1671, 0.667, 0.5665], ["Ga", 0.3332, 0.0004, 0.5665], ["Ga", 0.167, 0.168, 0.5664], ["Ga", 0.3333, 0.5006, 0.5664], ["Ga", 0.5001, 0.834, 0.5662], ["Ga", 0.4995, 0.3334, 0.567], ["Ga", 0.6657, 0.667, 0.5657], ["Ga", 0.8339, 0.0008, 0.566], ["Ga", 0.6659, 0.1675, 0.5669], ["Ga", 0.8335, 0.4998, 0.5659], ["Ga", 0.0016, 0.8353, 0.5659], ["Ga", 0.0006, 0.3347, 0.5661], ["N", 0.0, 0.5, 0.5519], ["N", 0.1667, 0.8333, 0.5519], ["N", 0.0, 0.0, 0.5519], ["N", 0.1667, 0.3333, 0.5519], ["N", 0.3333, 0.6667, 0.5519], ["N", 0.3333, 0.1667, 0.5519], ["N", 0.5, 0.5, 0.5519], ["N", 0.6667, 0.8333, 0.5519], ["N", 0.5, 0.0, 0.5519], ["N", 0.6667, 0.3333, 0.5519], ["N", 0.8333, 0.6667, 0.5519], ["N", 0.8333, 0.1667, 0.5519], ["Ga", 0.0, 0.5, 0.5084], ["Ga", 0.1667, 0.8333, 0.5084], ["Ga", 0.0, 0.0, 0.5084], ["Ga", 0.1667, 0.3333, 0.5084], ["Ga", 0.3333, 0.6667, 0.5084], ["Ga", 0.3333, 0.1667, 0.5084], ["Ga", 0.5, 0.5, 0.5084], ["Ga", 0.6667, 0.8333, 0.5084], ["Ga", 0.5, 0.0, 0.5084], ["Ga", 0.6667, 0.3333, 0.5084], ["Ga", 0.8333, 0.6667, 0.5084], ["Ga", 0.8333, 0.1667, 0.5084], ["N", 0.1667, 0.6667, 0.4941], ["N", 0.3333, 1.0, 0.4941], ["N", 0.1667, 0.1667, 0.4941], ["N", 0.3333, 0.5, 0.4941], ["N", 0.5, 0.8333, 0.4941], ["N", 0.5, 0.3333, 0.4941], ["N", 0.6667, 0.6667, 0.4941], ["N", 0.8333, 1.0, 0.4941], ["N", 0.6667, 0.1667, 0.4941], ["N", 0.8333, 0.5, 0.4941], ["N", 0.0, 0.8333, 0.4941], ["N", 1.0, 0.3333, 0.4941], ["Ga", 0.1667, 0.6667, 0.4506], ["Ga", 0.3333, 1.0, 0.4506], ["Ga", 0.1667, 0.1667, 0.4506], ["Ga", 0.3333, 0.5, 0.4506], ["Ga", 0.5, 0.8333, 0.4506], ["Ga", 0.5, 0.3333, 0.4506], ["Ga", 0.6667, 0.6667, 0.4506], ["Ga", 0.8333, 1.0, 0.4506], ["Ga", 0.6667, 0.1667, 0.4506], ["Ga", 0.8333, 0.5, 0.4506], ["Ga", 0.0, 0.8333, 0.4506], ["Ga", 1.0, 0.3333, 0.4506], ["N", 0.0, 0.5, 0.4364], ["N", 0.1667, 0.8333, 0.4364], ["N", 0.0, 0.0, 0.4364], ["N", 0.1667, 0.3333, 0.4364], ["N", 0.3333, 0.6667, 0.4364], ["N", 0.3333, 0.1667, 0.4364], ["N", 0.5, 0.5, 0.4364], ["N", 0.6667, 0.8333, 0.4364], ["N", 0.5, 0.0, 0.4364], ["N", 0.6667, 0.3333, 0.4364], ["N", 0.8333, 0.6667, 0.4364], ["N", 0.8333, 0.1667, 0.4364], ["Ga", 0.0, 0.5, 0.3929], ["Ga", 0.1667, 0.8333, 0.3929], ["Ga", 0.0, 0.0, 0.3929], ["Ga", 0.1667, 0.3333, 0.3929], ["Ga", 0.3333, 0.6667, 0.3929], ["Ga", 0.3333, 0.1667, 0.3929], ["Ga", 0.5, 0.5, 0.3929], ["Ga", 0.6667, 0.8333, 0.3929], ["Ga", 0.5, 0.0, 0.3929], ["Ga", 0.6667, 0.3333, 0.3929], ["Ga", 0.8333, 0.6667, 0.3929], ["Ga", 0.8333, 0.1667, 0.3929], ["N", 0.1667, 0.6667, 0.3786], ["N", 0.3333, 1.0, 0.3786], ["N", 0.1667, 0.1667, 0.3786], ["N", 0.3333, 0.5, 0.3786], ["N", 0.5, 0.8333, 0.3786], ["N", 0.5, 0.3333, 0.3786], ["N", 0.6667, 0.6667, 0.3786], ["N", 0.8333, 1.0, 0.3786], ["N", 0.6667, 0.1667, 0.3786], ["N", 0.8333, 0.5, 0.3786], ["N", 0.0, 0.8333, 0.3786], ["N", 1.0, 0.3333, 0.3786], ["H", 0.3333, 1.0, 0.3559], ["H", 0.1667, 0.1667, 0.3559], ["H", 0.3333, 0.5, 0.3559], ["H", 0.5, 0.8333, 0.3559], ["H", 0.6667, 0.6667, 0.3559], ["H", 0.6667, 0.1667, 0.3559], ["H", 0.8333, 0.5, 0.3559], ["H", 0.0, 0.8333, 0.3559], ["H", 1.0, 0.3333, 0.3559], ["Ga", 0.9946, 0.4919, 0.0018], ["Ga", 0.1697, 0.8271, 0.9998], ["Ga", 0.9962, 0.9937, 0.9991], ["Ga", 0.1643, 0.3281, 0.0021], ["Ga", 0.3351, 0.6589, 0.9986], ["Ga", 0.3305, 0.1578, 0.9996], ["Ga", 0.502, 0.4974, 0.0012], ["Ga", 0.6689, 0.8304, 0.9991], ["Ga", 0.5003, 0.9929, 0.0002], ["Ga", 0.662, 0.3255, 0.9977], ["Ga", 0.8336, 0.6614, 0.0012], ["Ga", 0.8364, 0.1606, 0.0019], ["N", 0.1669, 0.6592, 0.0132], ["N", 0.3342, 0.9944, 0.0148], ["N", 0.1647, 0.16, 0.0138], ["N", 0.3343, 0.4954, 0.0147], ["N", 0.5006, 0.8252, 0.014], ["N", 0.4976, 0.3267, 0.0132], ["N", 0.6679, 0.6644, 0.0145], ["N", 0.8324, 0.9919, 0.0153], ["N", 0.6676, 0.1633, 0.0131], ["N", 0.8272, 0.4912, 0.0146], ["N", 0.0026, 0.8286, 0.0137], ["N", 0.9997, 0.3299, 0.016], ["Ga", 0.1673, 0.6661, 0.0573], ["Ga", 0.3335, 0.9993, 0.0577], ["Ga", 0.1663, 0.1654, 0.0574], ["Ga", 0.3337, 0.5002, 0.0578], ["Ga", 0.5004, 0.832, 0.0573], ["Ga", 0.4999, 0.3322, 0.0572], ["Ga", 0.6669, 0.6672, 0.0577], ["Ga", 0.8332, 0.9984, 0.058], ["Ga", 0.6667, 0.1668, 0.0572], ["Ga", 0.8318, 0.4985, 0.0578], ["Ga", 0.0007, 0.8331, 0.0573], ["Ga", 0.0001, 0.3331, 0.0586], ["N", 0.0, 0.5, 0.072], ["N", 0.1667, 0.8333, 0.072], ["N", 0.0, 0.0, 0.072], ["N", 0.1667, 0.3333, 0.072], ["N", 0.3333, 0.6667, 0.072], ["N", 0.3333, 0.1667, 0.072], ["N", 0.5, 0.5, 0.072], ["N", 0.6667, 0.8333, 0.072], ["N", 0.5, 0.0, 0.072], ["N", 0.6667, 0.3333, 0.072], ["N", 0.8333, 0.6667, 0.072], ["N", 0.8333, 0.1667, 0.072], ["Ga", 0.0, 0.5, 0.1155], ["Ga", 0.1667, 0.8333, 0.1155], ["Ga", 0.0, 0.0, 0.1155], ["Ga", 0.1667, 0.3333, 0.1155], ["Ga", 0.3333, 0.6667, 0.1155], ["Ga", 0.3333, 0.1667, 0.1155], ["Ga", 0.5, 0.5, 0.1155], ["Ga", 0.6667, 0.8333, 0.1155], ["Ga", 0.5, 0.0, 0.1155], ["Ga", 0.6667, 0.3333, 0.1155], ["Ga", 0.8333, 0.6667, 0.1155], ["Ga", 0.8333, 0.1667, 0.1155], ["N", 0.1667, 0.6667, 0.1297], ["N", 0.3333, 1.0, 0.1297], ["N", 0.1667, 0.1667, 0.1297], ["N", 0.3333, 0.5, 0.1297], ["N", 0.5, 0.8333, 0.1297], ["N", 0.5, 0.3333, 0.1297], ["N", 0.6667, 0.6667, 0.1297], ["N", 0.8333, 1.0, 0.1297], ["N", 0.6667, 0.1667, 0.1297], ["N", 0.8333, 0.5, 0.1297], ["N", 0.0, 0.8333, 0.1297], ["N", 1.0, 0.3333, 0.1297], ["Ga", 0.1667, 0.6667, 0.1732], ["Ga", 0.3333, 1.0, 0.1732], ["Ga", 0.1667, 0.1667, 0.1732], ["Ga", 0.3333, 0.5, 0.1732], ["Ga", 0.5, 0.8333, 0.1732], ["Ga", 0.5, 0.3333, 0.1732], ["Ga", 0.6667, 0.6667, 0.1732], ["Ga", 0.8333, 1.0, 0.1732], ["Ga", 0.6667, 0.1667, 0.1732], ["Ga", 0.8333, 0.5, 0.1732], ["Ga", 0.0, 0.8333, 0.1732], ["Ga", 1.0, 0.3333, 0.1732], ["N", 0.0, 0.5, 0.1875], ["N", 0.1667, 0.8333, 0.1875], ["N", 0.0, 0.0, 0.1875], ["N", 0.1667, 0.3333, 0.1875], ["N", 0.3333, 0.6667, 0.1875], ["N", 0.3333, 0.1667, 0.1875], ["N", 0.5, 0.5, 0.1875], ["N", 0.6667, 0.8333, 0.1875], ["N", 0.5, 0.0, 0.1875], ["N", 0.6667, 0.3333, 0.1875], ["N", 0.8333, 0.6667, 0.1875], ["N", 0.8333, 0.1667, 0.1875], ["Ga", 0.0, 0.5, 0.231], ["Ga", 0.1667, 0.8333, 0.231], ["Ga", 0.0, 0.0, 0.231], ["Ga", 0.1667, 0.3333, 0.231], ["Ga", 0.3333, 0.6667, 0.231], ["Ga", 0.3333, 0.1667, 0.231], ["Ga", 0.5, 0.5, 0.231], ["Ga", 0.6667, 0.8333, 0.231], ["Ga", 0.5, 0.0, 0.231], ["Ga", 0.6667, 0.3333, 0.231], ["Ga", 0.8333, 0.6667, 0.231], ["Ga", 0.8333, 0.1667, 0.231], ["N", 0.1667, 0.6667, 0.2452], ["N", 0.3333, 1.0, 0.2452], ["N", 0.1667, 0.1667, 0.2452], ["N", 0.3333, 0.5, 0.2452], ["N", 0.5, 0.8333, 0.2452], ["N", 0.5, 0.3333, 0.2452], ["N", 0.6667, 0.6667, 0.2452], ["N", 0.8333, 1.0, 0.2452], ["N", 0.6667, 0.1667, 0.2452], ["N", 0.8333, 0.5, 0.2452], ["N", 0.0, 0.8333, 0.2452], ["N", 1.0, 0.3333, 0.2452], ["H", 0.3333, 1.0, 0.2679], ["H", 0.1667, 0.1667, 0.2679], ["H", 0.3333, 0.5, 0.2679], ["H", 0.5, 0.8333, 0.2679], ["H", 0.6667, 0.6667, 0.2679], ["H", 0.6667, 0.1667, 0.2679], ["H", 0.8333, 0.5, 0.2679], ["H", 0.0, 0.8333, 0.2679], ["H", 1.0, 0.3333, 0.2679], ["O", 0.8211, 0.5829, 0.7909], ["O", 0.3894, 0.2626, 0.8149], ["O", 0.1869, 0.832, 0.9579], ["O", 0.5959, 0.7874, 0.8508], ["O", 0.5988, 0.987, 0.7222], ["O", 0.7357, 0.5437, 0.9112], ["O", 0.0117, 0.8237, 0.7691], ["O", 0.8888, 0.152, 0.9639], ["O", 0.8118, 0.8206, 0.9048], ["Hf", 0.4795, 0.2142, 0.9234], ["Ga", 0.8189, 0.4817, 0.9398], ["O", 0.9953, 0.0207, 0.6658], ["Hf", 0.9126, 0.9559, 0.7895], ["O", 0.3403, 0.6529, 0.9565], ["O", 0.4678, 0.157, 0.7075], ["Ga", 0.1526, 0.9705, 0.944], ["O", 0.0461, 0.2476, 0.7167], ["Ga", 0.6634, 0.5272, 0.8151], ["Hf", 0.3225, 0.5201, 0.6948], ["O", 0.6442, 0.3219, 0.9547], ["O", 0.5097, 0.5341, 0.6654], ["O", 0.2516, 0.8489, 0.7164], ["Ga", 0.3374, 0.3746, 0.7903], ["Hf", 0.5247, 0.6908, 0.7654], ["Ga", 0.5769, 0.9387, 0.8681], ["O", 0.5051, 0.5153, 0.96], ["O", 0.8523, 0.2022, 0.6626], ["O", 0.6696, 0.3794, 0.8343], ["O", 0.9145, 0.4535, 0.9036], ["Hf", 0.1034, 0.5371, 0.8756], ["O", 0.0323, 0.1662, 0.9149], ["Ga", 0.0419, 0.2117, 0.8302], ["O", 0.3442, 0.2961, 0.9141], ["O", 0.6362, 0.4924, 0.728], ["Hf", 0.0075, 0.7137, 0.8117], ["O", 0.3992, 0.0127, 0.9107], ["O", 0.3544, 0.2649, 0.7606], ["O", 0.3438, 0.3503, 0.7069], ["Ga", 0.9353, 0.2483, 0.75], ["O", 0.9852, 0.317, 0.8571], ["O", 0.9526, 0.6428, 0.7186], ["O", 0.7167, 0.6204, 0.8536], ["Ga", 0.3242, 0.9954, 0.6854], ["O", 0.284, 0.1256, 0.6647], ["O", 0.3202, 0.1293, 0.9586], ["Hf", 0.9694, 0.3484, 0.6895], ["O", 0.6558, 0.1236, 0.8586], ["O", 0.1667, 0.3535, 0.6656], ["O", 0.3598, 0.1209, 0.8629], ["Ga", 0.1749, 0.9153, 0.7447], ["O", 0.737, 0.7716, 0.7708], ["Ga", 0.5412, 0.199, 0.8469], ["O", 0.1685, 0.3536, 0.9617], ["O", 0.7772, 0.9994, 0.8833], ["Hf", 0.7974, 0.8452, 0.8584], ["O", 0.8091, 0.1848, 0.9168], ["Hf", 0.6781, 0.6663, 0.9328], ["Hf", 0.1604, 0.1739, 0.6944], ["Ga", 0.4472, 0.6662, 0.8752], ["O", 0.1965, 0.7317, 0.8977], ["O", 0.8137, 0.6324, 0.9608], ["O", 0.1443, 0.0317, 0.7213], ["O", 0.2808, 0.5807, 0.8575], ["Hf", 0.3637, 0.8795, 0.8057], ["O", 0.9734, 0.5938, 0.8501], ["Hf", 0.8276, 0.6613, 0.7467], ["O", 0.6861, 0.8649, 0.6651], ["O", 0.1696, 0.8274, 0.6649], ["O", 0.144, 0.9821, 0.903], ["O", 0.8183, 0.2747, 0.7217], ["Ga", 0.1072, 0.6798, 0.6945], ["O", 0.7801, 0.755, 0.7126], ["Ga", 0.233, 0.1041, 0.83], ["O", 0.702, 0.8371, 0.9575], ["Hf", 0.7729, 0.4845, 0.8721], ["O", 0.8795, 0.0828, 0.7667], ["O", 0.3226, 0.5242, 0.767], ["O", 0.4972, 0.5893, 0.9057], ["O", 0.8317, 0.7047, 0.6603], ["O", 0.4968, 0.9679, 0.9606], ["Ga", 0.1775, 0.165, 0.8957], ["O", 0.183, 0.8977, 0.8317], ["Ga", 0.4375, 0.1738, 0.7825], ["O", 0.4817, 0.8147, 0.7869], ["Ga", 0.8476, 0.8626, 0.6802], ["O", 0.3994, 0.8817, 0.8508], ["O", 0.9517, 0.4546, 0.9614], ["Ga", 0.1646, 0.5066, 0.7862], ["O", 0.1689, 0.4581, 0.9102], ["Hf", 0.3328, 0.4655, 0.9341], ["O", 0.6782, 0.3941, 0.6646], ["O", 0.8697, 0.0278, 0.8291], ["Ga", 0.8267, 0.1873, 0.8759], ["Ga", 0.473, 0.3085, 0.7289], ["O", 0.1746, 0.6796, 0.7994], ["O", 0.3685, 0.6805, 0.6654], ["Hf", 0.8449, 0.0088, 0.929], ["Hf", 0.3611, 0.8269, 0.9342], ["O", 0.4686, 0.9721, 0.6654], ["O", 0.1404, 0.1621, 0.8569], ["O", 0.9969, 0.9722, 0.958], ["O", 0.1599, 0.5409, 0.707], ["Hf", 0.6777, 0.5473, 0.6845], ["O", 0.9995, 0.5196, 0.6648], ["O", 0.9165, 0.8242, 0.8264], ["O", 0.5246, 0.5369, 0.7955], ["O", 0.4783, 0.687, 0.7195], ["O", 0.6062, 0.2976, 0.8891], ["Hf", 0.9923, 0.3262, 0.9349], ["Hf", 0.5304, 0.8554, 0.6903], ["O", 0.1784, 0.3668, 0.8097], ["O", 0.9949, 0.4054, 0.771], ["O", 0.1087, 0.0938, 0.8008], ["O", 0.3084, 0.9786, 0.7737], ["Hf", 0.2593, 0.9146, 0.8752], ["Ga", 0.6235, 0.161, 0.7271], ["O", 0.4932, 0.09, 0.8121], ["O", 0.5883, 0.2528, 0.7572], ["O", 0.4872, 0.8228, 0.9013]]}, "definitions": "The barrier for holes is the channel's valence edge less the insulator's, and that for electrons is the insulator's conduction edge less the channel's. By our own rule, the glass's valence edge passes over one filled level for every 20 anions, which in oxides usually puts it 0.2 to 0.7 eV under the highest, and with nitrogen can put it further. Its conduction edge passes over up to as many empty levels that are spread over fewer than ten atoms.", "run_times": ["r²SCAN and HSE06 on the channel's crystal (4 atoms): 11 s on 16 vCPUs (Intel Xeon).", "melt, quench and vibrations of the glass with PET-MAD, 6 runs (110 atoms): 1,076 to 1,685 s each on 4 vCPUs (Intel Xeon).", "r²SCAN relaxation of the glass in the DFT code, 6 runs (110 atoms): 216 to 539 s each on 16 vCPUs (AMD EPYC).", "levels of the glass in the DFT code, once with HSE06 and twice with dielectric-dependent PBE0, 6 runs (110 atoms): 463 to 854 s each on 16 vCPUs (AMD EPYC, Intel Xeon).", "melt and quench of the insulator on the channel with PET-MAD, 10 runs (287 atoms): 1,019 to 2,301 s each on 16 vCPUs (AMD EPYC).", "r²SCAN relaxation of the stack in the DFT code, 10 runs (377 atoms): 368 to 725 s each on 16 vCPUs (AMD EPYC, Intel Xeon)."]}